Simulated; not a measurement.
{"formula": "TiWN2", "space_group": "P4/mmm", "property": "electron–phonon coupling and superconductivity", "method": {"name": "An attempt at harmonic phonons and their coupling to the electrons by linear response in PBEsol, with spin–orbit coupling", "program": "dft", "known_error": "In our tests on 11 heavy superconductors it gave 0.4 to 3.4 times the measured transition temperatures, and typically 0.8 times."}, "notes": ["The second relaxation has no spin–orbit coupling.", "It's in PBEsol since the DFT code's linear response in r²SCAN doesn't take spin–orbit coupling."], "values": {"electron_phonon_coupling_lambda": null, "superconducting_temperature_K": null}, "structure": {"cell": {"a": 3.027, "c": 4.275}, "sites": [["Ti", "1a", 0, 0, 0], ["W", "1d", 0.5, 0.5, 0.5], ["N", "1b", 0, 0, 0.5], ["N", "1c", 0.5, 0.5, 0]], "relaxed_in": "r²SCAN", "starting_structure": "an ordered model of a disordered alloy, made by putting other elements into a structure from the Materials Project or the Crystallography Open Database and relaxing it with the learned potential PET-OMat"}, "ground_state": {"method": "r²SCAN", "program": "dft", "energy_above_hull_meV_per_atom": 317, "magnetic_order": "none"}, "notes_on_the_results": {"notes": ["No value is given. In PBEsol it has an imaginary harmonic phonon, of 31.8i meV at Γ. The crystal may distort, or be held by its atoms' own motion, or the functional may be wrong. In that phonon, N has 56% of the atoms' mean square displacement and Ti 41%. That displacement is 100% along c. Of the mean square motion between N and its nearest neighbours (W and Ti), 1% is along the bonds and the rest across them. The run stops at the first phonon past about 2.5i meV, so any that it hadn't reached may be more strongly imaginary. For the linear response, the crystal was first relaxed again in PBEsol, where its volume is 1.7% smaller."]}, "run_times": {"this_property": ["PBEsol single point (4 atoms, 216 k-points): 4 s on 4 vCPUs (AMD EPYC).", "PBEsol relaxation, 2 runs (4 atoms): 4 s (864 k-points, 5 steps) and 20 s (5,324 k-points, 6 steps) on 4 vCPUs (AMD EPYC).", "PBEsol+SOC DFPT electron–phonon coupling with its ground state, Boltzmann resistivity and Eliashberg equations, stopped early after an imaginary phonon (4 atoms, 864 k-points, 32-point q-mesh): 62 s on 60 vCPUs (Intel Xeon).", "Together these used 64 vCPU-minutes."]}}